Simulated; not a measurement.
{"formula": "Ni3Cu", "space_group": "I4/mmm", "property": "Bader charges", "method": {"name": "r²SCAN, with Bader's analysis of the density", "program": "our DFT code", "known_error": "In our tests on over 100 crystals, our DFT code's and VASP's mean charges of an element differed by 0.01 e in the median, and by about 0.3 e at most, in perchlorates, where our DFT code's match a calculation with all the electrons."}, "notes": ["A Bader charge is not an oxidation state: in a salt it's usually smaller, and in an alloy it also counts how the atoms share the space.", "Our own script averages the atoms' charges, and gives any maximum of the density on a bond between two like atoms of a non-metal or metalloid to those atoms.", "Electrons between the atoms, as in an electride, count as an atom's unless the density has a maximum there.", "The remaining notes are on the crystal's structure and ground state.", "r²SCAN can give a metal moments that are too large, or that the real one lacks, and can choose the wrong order."], "caution": "The crystal's structure or ground state is in some doubt; see the notes after the results.", "structure": {"cell": {"a": 3.499, "c": 13.986}, "sites": [["Ni", "4c", 0, 0.5, 0], ["Ni", "4d", 0, 0.5, 0.25], ["Ni", "4e", 0, 0, 0.1255], ["Cu", "4e", 0, 0, 0.3751]], "relaxed_in": "r²SCAN", "starting_structure": "a calculated one from the Alexandria database"}, "values": {"mean_charges_e": {"Ni": -0.01, "Cu": 0.04}, "mean_basin_volumes_Å3": {"Ni": 10.8, "Cu": 10.5}}, "ground_state": {"method": "r²SCAN", "program": "our DFT code", "energy_above_hull_meV_per_atom": 50, "magnetic_order": "ferromagnetic"}, "notes_on_the_results": {"notes": ["The remaining notes are on the crystal's structure and ground state.", "Another structure of this formula, one from Alexandria in space group R-3m, lies 24 meV per atom below the crystal."]}, "run_times": {"this_property": ["Our DFT code, r²SCAN single point with Bader charges (8 atoms, 1,125 k-points, spin-polarised): 84 s on 4 vCPUs (AMD EPYC)."]}}